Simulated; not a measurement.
{"formula": "Na2InNpS4", "space_group": "P2/m", "property": "band gap", "method": {"name": "HSE06, without phonons or spin–orbit coupling", "program": "dft", "known_error": "We have no test on such magnets, and in our tests on four magnetic dioxides of actinides HSE06 missed the measured gap by 0.3 eV on average."}, "notes": ["Whether the gap is direct is judged in the zone of the magnetic cell, which is twice as large as the crystal's primitive cell and folds its bands.", "HSE06 with spin–orbit coupling isn't set up here for magnets.", "Spin–orbit coupling, which is left out, splits a partly filled f shell, and may change this gap markedly.", "The remaining notes are on the crystal's structure and ground state.", "A partly filled 5f shell has several states in r²SCAN, and a calculation can end in one that is up to 0.1 eV per atom above the lowest, with another gap and another ranking of the magnetic orders.", "The ground state's moments on neptunium are the spins alone, without the orbital moments that spin–orbit coupling brings. The real moments on neptunium, and their order, may be quite different, or they may vanish.", "r²SCAN puts the filled 5f levels of neptunium too high and the empty ones too low, so the real gap may be much wider than r²SCAN's.", "r²SCAN can choose the wrong magnetic order, or give one to a crystal that really has none."], "structure": {"cell": {"a": 6.853, "b": 3.966, "c": 7.07, "beta": 109.16}, "sites": [["Na", "1a", 0, 0, 0], ["Na", "1e", 0.5, 0.5, 0], ["In", "1f", 0, 0.5, 0.5], ["Np", "1g", 0.5, 0, 0.5], ["S", "2m", 0.2266, 0, 0.7256], ["S", "2n", 0.2446, 0.5, 0.2675]], "relaxed_in": "r²SCAN", "starting_structure": "a calculated one from the Alexandria database"}, "values": {"band_gap_eV": 0.95, "gap_type": "direct", "least_direct_gap_eV": 0.95, "band_gap_with_spin_orbit_eV": null}, "ground_state": {"method": "r²SCAN", "program": "dft", "energy_above_hull_meV_per_atom": 43, "band_gap_eV": 0.06, "band_gap_with_spin_orbit_eV": 0.0, "magnetic_order": "antiferromagnetic"}, "run_times": {"this_property": ["HSE06 single point with band energies, 3 runs (16 atoms, 3×3×3 k-mesh, spin-polarised): from 10 min to 12 min (both of those: bands at 6 k-points) on 16 vCPUs (Intel Xeon), summing to 33 min.", "PBEsol+U single point, 3 runs (16 atoms, 9 k-points, spin-polarised): 15 to 98 s each on 4 vCPUs (Intel Xeon), summing to 2.8 min.", "PBEsol+U search for the lowest filling of the orbitals (16 atoms, 9 k-points, spin-polarised, light settings): 2.4 min on 4 vCPUs (Intel Xeon).", "Together these used 9.1 vCPU-hours."]}}